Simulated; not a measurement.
{"formula": "Ti5Sb3N", "space_group": "P6_3/mcm", "property": "orbital make-up of the electronic states", "method": {"name": "r²SCAN, with Löwdin's projections of the states", "program": "our DFT code", "known_error": "In our tests on 61 crystals, our DFT code and VASP agreed within 0.05 eV on a centre and 1 point on a share nine times in ten, but another choice of orbitals often changes a share by 10 to 60% of itself, and typically moves a centre by 0.1 eV, or by 0.3 for an early metal's d and 0.7 for a metal's p."}, "notes": ["Our DFT code projects the states on free atoms' orbitals, made orthogonal by Löwdin's method, and our own script averages over energy, so counts and shares are approximate.", "A shell's centre is the mean energy of the middle 80% of its filled states, over all its element's atoms, and its marks are the means around their 10% and 90% points. Its count includes its share of the bonds, so a formally empty shell has one too.", "What a shell has below the lowest energy that is counted, as in the 2s bands of N, O and F, is left out, so its count can be short.", "Energies are from the Fermi level, and states are counted down to −12 eV, or −17 for Sb 5s. A shell may have gaps between its marks, so its centre is a mean and needn't be a level. Weight in a distant band can pull a mark far out, and the centre too.", "Densities of states are of both spins, and are converged to about 5%, except beside narrow peaks and in dips. Those at the Fermi level are averaged over about 0.1 eV, so beside a steep edge they take in its tail.", "The rest of the states lies in shells that aren't named, such as most elements' outer s, or in no orbital, as between the atoms. Most metals' empty p shells aren't projected on, so their neighbours' counts and shares take in part of that weight.", "These states are calculated without spin–orbit coupling, which would split Sb 5p."], "caution": "The crystal's structure or ground state is in some doubt; see the notes after the results.", "structure": {"cell": {"a": 7.922, "c": 5.54}, "sites": [["Ti", "4d", "1/3", "2/3", 0], ["Ti", "6g", 0.2076, 0, 0.25], ["Sb", "6g", 0.5962, 0, 0.25], ["N", "2b", 0, 0, 0]], "relaxed_in": "r²SCAN", "starting_structure": "a calculated one from the Alexandria database"}, "values": {"filled_shells": {"Ti 3d": {"electrons_per_atom": 3.0, "centre_eV": -2.09, "lower_mark_eV": -5.7, "upper_mark_eV": -0.3}, "Sb 5s": {"electrons_per_atom": 1.5, "centre_eV": -10.72, "lower_mark_eV": -12.0, "upper_mark_eV": -7.4}, "Sb 5p": {"electrons_per_atom": 3.7, "centre_eV": -4.15, "lower_mark_eV": -6.4, "upper_mark_eV": -2.1}, "N 2p": {"electrons_per_atom": 4.1, "centre_eV": -5.16, "lower_mark_eV": -6.5, "upper_mark_eV": -3.4}}, "states_at_the_fermi_level_per_eV_per_atom": 0.69, "mean_states_per_eV_per_atom_in_ranges_from_the_fermi_level": {"−1.5 to 0 eV": 0.59, "−0.3 to 0 eV": 0.73, "0 to 0.3 eV": 0.58, "0 to 1.5 eV": 0.89}, "shares_at_the_fermi_level_percent": {"Ti 3d": 88, "Sb 5p": 4, "N 2p": 2, "Sb 5s": 1, "the rest": 6}, "states_at_the_fermi_level_per_eV_per_atom_of_its_element": {"Ti 3d": 1.09, "Sb 5s": 0.011, "Sb 5p": 0.076, "N 2p": 0.095}}, "ground_state": {"method": "r²SCAN", "program": "our DFT code", "energy_above_hull_meV_per_atom": 49, "magnetic_order": "ferromagnetic", "kind_of_order_is_decided_in_this_method": false}, "notes_on_the_results": {"notes": ["Within 1.5 eV of the Fermi level the density of states, per eV and atom and averaged over about 0.1 eV, is highest (1.24) at +1.20 eV. Within 1.5 eV of the Fermi level it is lowest (0.29) at −1.35 eV.", "The remaining notes are on the crystal's structure and ground state.", "The magnetic order is undecided, since the lowest states are too close to rank with confidence. DFT often gives a metal weak moments that the real one lacks, so this one's may not be real."]}, "run_times": {"this_property": ["Our DFT code, r²SCAN single point with density of states, 2 runs (18 atoms, 1,200-point k-mesh for the density of states, spin-polarised): 81 s (175 k-points) and 2.3 min (640 k-points) on 16 vCPUs (AMD EPYC)."]}}